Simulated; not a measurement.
{"material": "amorphous As₅Se₇₀Te₂₅", "nominal_atomic_percent": {"As": 5.0, "Se": 70.0, "Te": 25.0}, "how_its_cells_were_made": "A learned potential (a NEP) cooled 6 melts of about 100 atoms (starting temperature 1200 K) at 0.7 K/ps, under 0.3 GPa, and another, PET-MAD, annealed them. VASP, in r²SCAN+rVV10 without spin, then relaxed each glass's atoms and volume at 0 K. The melts were cooled under a load, which was chosen to bring six trial glasses near their measured densities. So fast a quench leaves more disorder than a real glass has, and the composition may really crystallise or unmix.", "cells": 6, "density": {"method": "The volume that VASP's r²SCAN+rVV10 gave after the learned potential's quench.", "known_error": "It was about 4% under the measured density in 32 chalcogenide glasses and films.", "g_per_cm3": 4.67}, "thermal_conductivity": {"method": "Calculated by the harmonic theory of Allen and Feldman, in r²SCAN+rVV10 without spin, by our plane-wave PAW DFT code. That relaxed each cell's atoms again at its volume, to 0.003 eV/Å, and found its force constants by perturbation theory, at 300 eV and Γ. They were interpolated to 4×4×4 wavevectors, with the long-ranged forces of the Born charges. Those forces are left out in cells 1, 3 and 4, where the filled and empty levels at that k-point, which may be a defect's, lie within 0.5 eV, and the levels there are smeared by 0.05 eV. A mode's diffusivity sums its couplings to the others by the heat flux, and we gave that sum's delta function a Gaussian's standard deviation of 0.3 to 0.32 meV, which is four spacings of the lower half of the modes. The modes have Bose–Einstein statistics, and the structure is frozen at every temperature. Anharmonicity, the long free paths of sound waves, any electrons' heat and a film's interfaces are left out.", "known_error": "It usually reads low, and it failed its check on changes. For about 35 chalcogenide glasses and films at room temperature, it gave a median of about 0.75 of the measured value, and 0.6 to 1.15 for eight in ten. Most bulk selenides read about 0.7, as did Ge₂Sb₂Te₅, the best-measured film, while one laboratory's films and two Te-rich glasses mostly read high. It followed the changes among bulk Ge–Ga–Se glasses, but among like tellurides it did worse than assuming none. Other temperatures are unchecked, and many such glasses soften or crystallise below 600 K.", "numerical_tests": "In tests on about ten chalcogenide cells, another k-point moved the value at 300 K by up to 4%, and the recommended 500 eV by about 1% at most. Leaving out the Born charges' forces lowered it by 2 to 6%. VASP's force constants, with our own sum, gave 7% more in one cell. Twice the atoms moved GeSe₂'s by −1 ± 3%.", "cautions": ["Some of these results are doubtful; see the notes after them."], "at_300_k_w_per_m_k": 0.127, "its_standard_error_over_the_cells": 0.005, "by_cell_at_300_k_w_per_m_k": {"1": 0.146, "2": 0.119, "3": 0.122, "4": 0.112, "5": 0.134, "6": 0.129}, "thermal_diffusivity_at_300_k_mm2_per_s": 0.103, "by_temperature_w_per_m_k": {"100 K": 0.12, "150 K": 0.124, "200 K": 0.126, "250 K": 0.126, "300 K": 0.127, "400 K": 0.127, "500 K": 0.127, "600 K": 0.128}, "notes_on_the_results": {"cautions": ["In cells 3, 4 and 5, some interpolated modes away from Γ are imaginary, and are left out.", "Cell 6: It had an imaginary mode of 6.9 cm⁻¹ at Γ, and was pushed along that and relaxed again."]}}, "minimum_thermal_conductivity": {"method": "Cahill and Pohl's formula, for comparison, with the speeds of sound from Voigt's averages of VASP's r²SCAN+rVV10 elastic constants. For those a learned potential proposed how the ions follow a strain.", "known_error": "It reads high. For about 35 chalcogenides, the value at 300 K was a median 1.3 times the measured one, and 1.1 to 2.1 for eight in ten. Such cells' Young's moduli average about 14% under the measured ones, so the speeds are probably a little low.", "longitudinal_and_transverse_speeds_km_per_s": [1.96, 1.03], "at_300_k_w_per_m_k": 0.22, "at_high_temperature_w_per_m_k": 0.22}, "thermodynamics": {"method": "Our harmonic sums over the same r²SCAN+rVV10 modes of our DFT code, at constant volume.", "known_error": "They weren't checked against measurements. They leave out anharmonicity, expansion, the glass transition and the configurational entropy.", "heat_capacity_j_per_g_k": {"100 K": 0.209, "150 K": 0.239, "200 K": 0.253, "250 K": 0.26, "300 K": 0.264, "400 K": 0.268, "500 K": 0.27, "600 K": 0.271}, "vibrational_entropy_at_300_k_j_per_k_and_mole_of_atoms": 46.6, "zero_point_energy_mev_per_atom": 21.9}, "vibrations": {"method": "Our sums over the same harmonic r²SCAN+rVV10 modes and Allen–Feldman diffusivities of our DFT code, with the cells pooled. A participation ratio is 1 where all atoms share a mode's energy equally.", "known_error": "They weren't checked against measurements. In four cells of various glasses, VASP's wavenumbers agreed within about 5 cm⁻¹ (root mean square). So small a cell describes the lowest band poorly, and overstates a localised mode's participation ratio.", "columns": ["per cent of the modes", "their mean diffusivity in mm²/s", "per cent of the conductivity at 300 K", "their mean participation ratio at Γ", "per cent of the infrared intensity at Γ, by the Born charges of cells 2, 5 and 6"], "by_wavenumber_per_cm": {"0 to 20": [4.7, 0.376, 17.9, 0.47, 0.9], "20 to 40": [12.2, 0.232, 28.7, 0.5, 3.1], "40 to 60": [13.8, 0.167, 23.2, 0.48, 6.2], "60 to 80": [11.5, 0.112, 12.9, 0.42, 8.4], "80 to 100": [10.4, 0.083, 8.6, 0.36, 8.4], "100 to 120": [8.6, 0.049, 4.2, 0.25, 11.0], "120 to 140": [5.1, 0.023, 1.2, 0.15, 6.7], "140 to 160": [2.4, 0.016, 0.4, 0.06, 10.4], "160 to 180": [3.1, 0.013, 0.4, 0.06, 9.0], "180 to 200": [4.5, 0.012, 0.5, 0.07, 7.5], "200 to 220": [6.7, 0.012, 0.8, 0.09, 9.9], "220 to 240": [6.7, 0.012, 0.7, 0.09, 8.5], "240 to 260": [6.1, 0.009, 0.5, 0.07, 6.1], "260 to 280": [3.9, 0.004, 0.1, 0.05, 3.8], "280 to 300": [0.3, 0.004, 0.0, 0.03, 0.1]}}, "dielectric_response": {"method": "Perturbation theory in r²SCAN+rVV10 by our DFT code, on one shifted k-point, with the ions' part from the harmonic modes at Γ. One soft mode can dominate that part in a cell, so these are medians over cells 2, 5 and 6.", "known_error": "These weren't checked against measurements, and defect levels in a quenched cell's gap can inflate them. In 99 chalcogenide cells the electronic constant was a median 6% above that of a method in VASP, and the static one 9%. In cells 2 and 6, the program warned that the k-points may be too few for this response.", "electronic_dielectric_constant": 10.3, "static_dielectric_constant": 16.7, "mean_born_charges_e": {"As": 1.67, "Se": -0.44, "Te": 0.87}}, "run_times": ["r²SCAN+rVV10 relaxation, perturbation theory and Allen–Feldman sums in our DFT code, 3 runs (98 to 102 atoms): 1,082 to 3,555 s each on 16 vCPUs (AMD EPYC).", "r²SCAN+rVV10 relaxation, perturbation theory with a field and Allen–Feldman sums in our DFT code, 3 runs (98 to 102 atoms): 1,351 to 6,057 s each on 16 vCPUs (AMD EPYC)."]}